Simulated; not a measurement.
{"formula": "YZnInSe3", "space_group": "Cmcm", "property": "phonon spectrum", "method": {"name": "harmonic phonons by finite displacements in r²SCAN+rVV10", "program": "Our DFT code for the forces and phonopy 4.13 for the interpolation, with our own scripts for the force constants and sums", "known_error": "In our tests of r²SCAN, 11 of 136 crystals with a measured structure had an imaginary mode, and in 7 crystals whose lowest mode was at 20i to 73i cm⁻¹, VASP's lay within 9 cm⁻¹ of it."}, "notes": ["The force constants are from frozen waves at 6 distinct wavevectors, on a superlattice that is at least 8 Å across.", "The LO–TO splitting is from Born charges and ε∞ found by perturbation theory in our DFT code with r²SCAN.", "The optical frequencies at Γ are without the shift of the longitudinal modes.", "The zone's boundary is listed only where a wave doubles the cell.", "The dispersion's lines are in the reciprocal axes of the conventional cell, and run from Γ up to the wave that doubles the primitive cell. A point with * is interpolated, which is least sure for the lowest branches, and can make a real mode imaginary. At ζ = 0 the longitudinal modes have their shift for that direction. On a superlattice under 10 Å across, a low mode with * can be off by half or more, as one was in our test of HfVGe.", "A negative frequency is an imaginary one.", "Wavevectors q are in the reciprocal axes of the conventional cell. After ≡ comes the shortest equivalent one.", "The remaining notes are on the crystal's structure and ground state.", "The gap in r²SCAN+rVV10 is typically 20 to 30% too narrow, by our tests."], "caution": "Some of these results are doubtful; see the notes after them.", "values": {"has_imaginary_modes": true, "most_imaginary_frequency_cm-1": -10, "most_imaginary_at": "q = (1, 0, 0) ≡ (0, 1, 0)", "highest_frequency_cm-1": 244, "optical_frequencies_at_gamma_cm-1": [22, 26, 30, 41, 47, 51, 60, 69, 75, 77, 81, 83, 89, 112, 125, 125, 137, 139, 149, 150, 151, 158, 160, 163, 164, 166, 182, 183, 201, 205, 226, 228, 234], "highest_longitudinal_frequency_at_gamma_cm-1": 244, "frequencies_at_zone_boundary_cm-1": {"q = (1, 0, 0) ≡ (0, 1, 0)": [-10, 27, 28, 29, 30, 34, 46, 57, 57, 62, 63, 75, 80, 82, 83, 87, 112, 124, 125, 138, 138, 151, 151, 156, 157, 159, 164, 166, 167, 182, 182, 195, 202, 223, 238, 244], "q = (1/2, 1/2, 0)": [11, 12, 50, 53, 55, 62, 67, 68, 72, 73, 74, 86, 88, 104, 109, 113, 122, 123, 126, 127, 139, 159, 160, 162, 166, 167, 167, 168, 175, 177, 178, 191, 199, 209, 221, 239], "q = (1/2, 1/2, 1/2)": [13, 13, 52, 52, 58, 58, 70, 70, 73, 73, 79, 79, 99, 99, 114, 114, 117, 117, 126, 126, 147, 147, 160, 160, 167, 167, 169, 169, 173, 173, 195, 195, 197, 197, 232, 232], "q = (0, 0, 1/2)": [14, 14, 24, 24, 41, 41, 41, 41, 66, 66, 67, 67, 80, 80, 84, 84, 119, 119, 125, 125, 145, 145, 150, 150, 159, 159, 165, 165, 180, 180, 210, 210, 217, 217, 234, 234], "q = (1, 0, 1/2) ≡ (0, 1, 1/2)": [23, 23, 28, 28, 47, 47, 47, 47, 61, 61, 66, 66, 78, 78, 83, 83, 122, 122, 124, 124, 146, 146, 151, 151, 158, 158, 166, 166, 176, 176, 193, 193, 216, 216, 239, 239]}, "dispersion_cm-1": {"(ζ, 0, 0)": {"ζ = 0": [0, 0, 0, 22, 26, 41, 47, 50, 51, 60, 69, 75, 77, 81, 83, 89, 112, 125, 125, 137, 139, 150, 151, 158, 160, 163, 164, 166, 182, 183, 201, 205, 213, 226, 228, 234], "ζ = 1/2*": [7, 15, 53, 54, 55, 58, 67, 67, 72, 74, 74, 86, 88, 104, 109, 113, 120, 123, 127, 128, 139, 159, 159, 162, 166, 167, 167, 168, 176, 177, 179, 191, 200, 209, 221, 239], "ζ = 1": [-10, 27, 28, 29, 30, 34, 46, 57, 57, 62, 63, 75, 80, 82, 83, 87, 112, 124, 125, 138, 138, 151, 151, 156, 157, 159, 164, 166, 167, 182, 182, 195, 202, 223, 238, 244]}, "(0, ζ, 0)": {"ζ = 0": [0, 0, 0, 22, 26, 30, 41, 47, 51, 60, 75, 77, 81, 83, 89, 95, 112, 125, 125, 137, 139, 149, 150, 151, 158, 160, 164, 165, 166, 182, 183, 201, 209, 228, 234, 244], "ζ = 1/2*": [6, 20, 25, 27, 30, 32, 33, 50, 58, 61, 69, 75, 80, 82, 88, 91, 112, 124, 125, 138, 138, 150, 151, 152, 158, 160, 164, 165, 167, 182, 183, 200, 203, 225, 236, 244], "ζ = 1": [-10, 27, 28, 29, 30, 34, 46, 57, 57, 62, 63, 75, 80, 82, 83, 87, 112, 124, 125, 138, 138, 151, 151, 156, 157, 159, 164, 166, 167, 182, 182, 195, 202, 223, 238, 244]}, "(0, 0, ζ)": {"ζ = 0": [0, 0, 0, 26, 30, 30, 41, 47, 60, 62, 69, 75, 77, 81, 83, 89, 114, 125, 125, 137, 139, 149, 150, 151, 158, 160, 163, 166, 178, 183, 201, 205, 222, 226, 228, 237], "ζ = 1/4*": [5, 16, 21, 25, 32, 34, 41, 50, 54, 64, 68, 77, 78, 79, 84, 88, 115, 125, 125, 128, 142, 148, 150, 151, 158, 160, 164, 166, 178, 182, 204, 208, 220, 221, 231, 236], "ζ = 1/2": [14, 14, 24, 24, 41, 41, 41, 41, 66, 66, 67, 67, 80, 80, 84, 84, 119, 119, 125, 125, 145, 145, 150, 150, 159, 159, 165, 165, 180, 180, 210, 210, 217, 217, 234, 234]}}, "density_of_states": {"bin_width_cm-1": 20, "percent_of_modes": [3, 6, 10, 15, 6, 7, 10, 8, 17, 6, 5, 6, 0], "percent_imaginary": "<0.1"}, "mean_frequency_cm-1": null, "zero_point_energy_meV_per_atom": null, "vibrational_entropy_J_per_K_mol_atoms": null, "isochoric_heat_capacity_J_per_K_mol_atoms": null}, "structure": {"cell": {"a": 4.067, "b": 14.257, "c": 10.819}, "sites": [["Y", "4a", 0, 0, 0], ["Zn", "4c", 0, 0.4617, 0.25], ["In", "4c", 0, 0.7504, 0.25], ["Se", "4c", 0, 0.0675, 0.25], ["Se", "8f", 0, 0.3673, 0.0628]], "relaxed_in": "r²SCAN+rVV10", "starting_structure": "a calculated one from the Open Quantum Materials Database"}, "ground_state": {"method": "r²SCAN+rVV10", "program": "our DFT code", "energy_above_hull_meV_per_atom": 60, "magnetic_order": "none"}, "notes_on_the_results": {"notes": ["There are imaginary modes at 1 of the 6 wavevectors that were calculated. The lowest calculated mode is 10i cm⁻¹ at the zone-boundary point q = (1, 0, 0) ≡ (0, 1, 0). It has 44% of its kinetic energy on In, 36% on Se and 14% on Y, and moves the atoms mostly along c. In moves furthest. So the crystal would probably distort at 0 K, unless zero-point motion prevents it. Heat can make such a structure stable, which harmonic phonons can't show.", "The sums over the modes don't count as values, since they need every mode to be real. With every imaginary mode taken as a real one of the same size, the sums over the zone give a mean frequency of 122 cm⁻¹, a zero-point energy of 22.6 meV per atom, and at 298 K an entropy of 43.1 and a heat capacity of 24.1 J/(K·mol of atoms)."]}, "run_times": {"this_property": ["Our DFT code, r²SCAN+rVV10 single point (12 atoms, 96 k-points): 20 s on 4 vCPUs (AMD EPYC).", "Our DFT code, r²SCAN+rVV10 single point, 54 runs: from 8 s (12 atoms, 96 k-points) to 46 s (24 atoms, 48 k-points) on 16 vCPUs, summing to 24 min.", "Our DFT code, r²SCAN DFPT permittivity and Born charges with their ground state (12 atoms, 81 k-points, further k-points of its own for the field's response): 38 s on 16 vCPUs (AMD EPYC).", "phonopy, phonon spectrum and thermal properties from given force constants (12 atoms): 6 s on 4 vCPUs (Intel Xeon).", "phonopy, phonon density of states from given force constants (12 atoms): 3 s on 4 vCPUs (Intel Xeon).", "phonopy, phonon dispersion from given force constants (12 atoms): 2 s on 4 vCPUs (Intel Xeon).", "Together these used 6.7 vCPU-hours."]}}